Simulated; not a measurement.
{"formula": "Pb7SBr12", "space_group": "R-3", "property": "electric field gradients and quadrupole couplings", "method": {"name": "r²SCAN+rVV10", "program": "dft", "known_error": "In our tests on 74 crystals, 83 quadrupole couplings of various elements lay typically 10% from the measured ones, and within 25% four times in five, though small ones can be far off."}, "notes": ["The gradients are for atoms at rest. Vzz is the tensor's principal value of largest size. A coupling is the size of eQVzz/h, for the isotope's tabulated quadrupole moment Q (Stone, IAEA, INDC(NDS)-0833, 2021). A site's number counts its element's sites in the structure's order.", "Spin–orbit coupling is left out, which can move the gradients at and beside Pb. In our tests it moved some heavy elements' by next to nothing, and Bi's in Bi₂Se₃ by over half.", "We haven't compared a gradient at Pb1 and Pb2 with measurement, so the known error doesn't cover it.", "The remaining notes are on the crystal's structure and ground state.", "Without spin–orbit coupling, the gap in r²SCAN+rVV10 of a halide of Tl or Pb is typically about 10% too narrow.", "With spin–orbit coupling a gap in r²SCAN+rVV10 is usually too narrow, so it needn't be nearer the real one than the gap without."], "values": {"sites": {"Pb1": {"Vzz_1e21_V_per_m2": -3.39, "asymmetry": 0.0}, "Pb2": {"Vzz_1e21_V_per_m2": 2.24, "asymmetry": 0.69}, "S": {"Vzz_1e21_V_per_m2": 0.37, "asymmetry": 0.0, "isotope": "33S", "quadrupole_coupling_size_MHz": 0.614, "highest_NQR_line_MHz": 0.307}, "Br1": {"Vzz_1e21_V_per_m2": -19.3, "asymmetry": 0.77, "Vzz_axis": "at 89° to its shortest bond (to Pb)", "isotope": "79Br", "quadrupole_coupling_size_MHz": 144, "highest_NQR_line_MHz": 79.0}, "Br2": {"Vzz_1e21_V_per_m2": 2.23, "asymmetry": 0.48, "Vzz_axis": "at 28° to its shortest bond (to Pb)", "isotope": "79Br", "quadrupole_coupling_size_MHz": 16.6, "highest_NQR_line_MHz": 8.63}}}, "structure": {"cell": {"a": 15.283, "c": 10.631}, "sites": [["Pb", "3a", 0, 0, 0], ["Pb", "18f", 0.0488, 0.1793, 0.3354], ["S", "3b", 0, 0, 0.5], ["Br", "18f", 0.0257, 0.591, 0.1611], ["Br", "18f", 0.0472, 0.1789, 0.8317]], "relaxed_in": "r²SCAN+rVV10", "starting_structure": "a calculated one from the Alexandria database"}, "ground_state": {"method": "r²SCAN+rVV10", "program": "dft", "energy_above_hull_meV_per_atom": 61, "magnetic_order": "none"}, "notes_on_the_results": {"notes": ["By Löwdin's projections, Br1's p orbital along the axis of Vzz holds 1.94 electrons, and the two across it 1.73 each on average; Br2's p orbital along the axis of Vzz holds 1.79 electrons, and the two across it 1.79 each on average. These counts move charge from anions to cations, so they compare only between sites with like neighbours, and to about 0.03 electron. In our tests such counts followed large changes of a gradient, but not always those of about 10%."]}, "run_times": {"this_property": ["r²SCAN+rVV10 single point with electric field gradients (20 atoms, 4×4×4 k-mesh): 6 s on 16 vCPUs (AMD EPYC).", "r²SCAN+rVV10 single point (20 atoms, 4×4×4 k-mesh): 29 s on 16 vCPUs (Intel Xeon).", "Together these used 9.3 vCPU-minutes."]}}